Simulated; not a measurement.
{"formula": "CrN", "space_group": "I4_1md", "property": "orbital make-up of the electronic states", "method": {"name": "r²SCAN, with Löwdin's projections of the states", "program": "our DFT code", "known_error": "In our tests on 61 crystals, our DFT code and VASP agreed within 0.05 eV on a centre and 1 point on a share nine times in ten, but another choice of orbitals often changes a share by 10 to 60% of itself, and typically moves a centre by 0.1 eV, or by 0.3 for an early metal's d and 0.7 for a metal's p."}, "notes": ["Our DFT code projects the states on free atoms' orbitals, made orthogonal by Löwdin's method, and our own script averages over energy, so counts and shares are approximate.", "A shell's centre is the mean energy of the middle 80% of its filled states, over all its element's atoms, and its marks are the means around their 10% and 90% points. Its count includes its share of the bonds, so a formally empty shell has one too.", "What a shell has below the lowest energy that is counted, as in the 2s bands of N, O and F, is left out, so its count can be short.", "Energies are from the Fermi level, and states are counted down to −12 eV. A shell may have gaps between its marks, so its centre is a mean and needn't be a level. Weight in a distant band can pull a mark far out, and the centre too.", "Densities of states are of both spins, and are converged to about 5%, except beside narrow peaks and in dips. Those at the Fermi level are averaged over about 0.1 eV, so beside a steep edge they take in its tail.", "The rest of the states lies in shells that aren't named, such as most elements' outer s, or in no orbital, as between the atoms. Most metals' empty p shells aren't projected on, so their neighbours' counts and shares take in part of that weight.", "The remaining notes are on the crystal's structure and ground state.", "r²SCAN can give a metal moments that are too large, or that the real one lacks, and can choose the wrong order."], "caution": "The crystal's structure or ground state is in some doubt; see the notes after the results.", "values": {"filled_shells": {"Cr 3d": {"electrons_per_atom": 4.6, "centre_eV": -3.32, "lower_mark_eV": -7.1, "upper_mark_eV": -0.6}, "N 2p": {"electrons_per_atom": 4.0, "centre_eV": -5.7, "lower_mark_eV": -8.0, "upper_mark_eV": -3.1}}, "states_at_the_fermi_level_per_eV_per_atom": 0.23, "mean_states_per_eV_per_atom_in_ranges_from_the_fermi_level": {"−1.5 to 0 eV": 0.37, "−0.3 to 0 eV": 0.37, "0 to 0.3 eV": 0.31, "0 to 1.5 eV": 0.68}, "shares_at_the_fermi_level_percent": {"Cr 3d": 83, "N 2p": 11, "the rest": 6}, "states_at_the_fermi_level_per_eV_per_atom_of_its_element": {"Cr 3d": 0.38, "N 2p": 0.052}}, "structure": {"cell": {"a": 2.665, "c": 9.294}, "sites": [["Cr", "4a", 0, 0, 0], ["N", "4a", 0, 0, 0.4164]], "relaxed_in": "r²SCAN", "starting_structure": "a calculated one from the Alexandria database"}, "ground_state": {"method": "r²SCAN", "program": "our DFT code", "energy_above_hull_meV_per_atom": 360, "magnetic_order": "antiferromagnetic"}, "notes_on_the_results": {"notes": ["Within 1.5 eV of the Fermi level the density of states, per eV and atom and averaged over about 0.1 eV, is highest (0.98) at the upper end of that range. Within 1.5 eV of the Fermi level it is lowest (0.11) at −1.25 eV.", "The remaining notes are on the crystal's structure and ground state.", "The crystal lies 360 meV per atom above another structure of this formula, a measured one (COD 9016422) in space group Fm-3m.", "In its magnetic order, a distortion strains the crystal by up to 1.1% and shifts atoms by up to 0.04 Å, which is averaged out in the structure that is given."]}, "run_times": {"this_property": ["Our DFT code, r²SCAN single point with density of states (8 atoms, 1,372 k-points, 8,125-point k-mesh for the density of states, spin-polarised): 78 s on 16 vCPUs (AMD EPYC)."]}}